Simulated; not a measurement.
{"formula": "Li4ZnBr6", "space_group": "Cc", "property": "Bader charges", "method": {"name": "r²SCAN+rVV10, with Bader's analysis of the density", "program": "our DFT code", "known_error": "In our tests on over 100 crystals, our DFT code's and VASP's mean charges of an element differed by 0.01 e in the median, and by about 0.3 e at most, in perchlorates, where our DFT code's match a calculation with all the electrons."}, "notes": ["Sites are numbered by element in the order of the structure's list, and are given only where an element's atoms differ by 0.05 e or more.", "A Bader charge is not an oxidation state: in a salt it's usually smaller, and in an alloy it also counts how the atoms share the space.", "Our own script averages the atoms' charges, and gives any maximum of the density on a bond between two like atoms of a non-metal or metalloid to those atoms.", "The remaining notes are on the crystal's structure and ground state.", "The gap of a halide in r²SCAN+rVV10 is typically 25 to 35% too narrow, by our tests."], "caution": "The crystal's structure or ground state is in some doubt; see the notes after the results.", "values": {"mean_charges_e": {"Li": 0.91, "Zn": 1.0, "Br": -0.77}, "charges_of_unlike_sites_e": {"Br1": -0.73, "Br2": -0.69, "Br3": -0.71, "Br4": -0.9, "Br5": -0.71, "Br6": -0.9}, "mean_basin_volumes_Å3": {"Li": 4.1, "Zn": 13.2, "Br": 41.8}}, "structure": {"cell": {"a": 12.339, "b": 7.409, "c": 12.93, "beta": 107.5}, "sites": [["Li", "4a", 0, 0.0417, 0], ["Li", "4a", 0.1584, 0.2601, 0.3214], ["Li", "4a", 0.3186, 0.3318, 0.6677], ["Li", "4a", 0.3452, 0.1185, 0.965], ["Zn", "4a", 0.0849, 0.2272, 0.7388], ["Br", "4a", 0.1964, 0.0069, 0.1896], ["Br", "4a", 0.1352, 0.2432, 0.9292], ["Br", "4a", 0.137, 0.5045, 0.6724], ["Br", "4a", 0.335, 0.2228, 0.4831], ["Br", "4a", 0.3969, 0.3397, 0.1303], ["Br", "4a", 0.4641, 0.2803, 0.8574]], "relaxed_in": "r²SCAN+rVV10", "starting_structure": "a calculated one from the Alexandria database"}, "ground_state": {"method": "r²SCAN+rVV10", "program": "our DFT code", "energy_above_hull_meV_per_atom": 43, "magnetic_order": "none"}, "notes_on_the_results": {"notes": ["The remaining notes are on the crystal's structure and ground state.", "The crystal's relaxation moved far from the starting structure."]}, "run_times": {"this_property": ["Our DFT code, r²SCAN+rVV10 single point with Bader charges (22 atoms, 72 k-points): 35 s on 16 vCPUs (Intel Xeon)."]}}